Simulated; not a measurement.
{"formula": "Sc4RhZn2In", "space_group": "R-3m", "property": "plasma frequency and Fermi velocity", "method": {"name": "r²SCAN", "program": "The DFT code and BoltzTraP2 26.3.1", "known_error": "In our tests on 28 metals, its plasma frequencies missed the measured ones by 13% in the median and were mostly too high, most of all in the magnets Fe and FeSn, at 1.7 and 2.6 times the measured."}, "notes": ["BoltzTraP2 interpolated the bands from 144 irreducible k-points. The sums over the Fermi surface are at 300 K, without spin–orbit coupling. The plasma frequency is Drude's, unscreened. All electrons are taken to have one mean free path λ, which isn't calculated. Correlations that make electrons heavier are left out."], "structure": {"cell": {"a": 4.76, "c": 23.148}, "sites": [["Sc", "6c", 0, 0, 0.1163], ["Sc", "6c", 0, 0, 0.3689], ["Rh", "3a", 0, 0, 0], ["Zn", "6c", 0, 0, 0.2467], ["In", "3b", 0, 0, 0.5]], "relaxed_in": "r²SCAN", "starting_structure": "a calculated one from the Alexandria database"}, "values": {"plasma_frequency_eV": 3.49, "rms_fermi_velocity_1e5_m_per_s": 3.89, "resistivity_times_mean_free_path_1e-16_ohm_m2": 17.2, "lowest_plasma_frequency_eV": 3.23, "highest_plasma_frequency_eV": 3.61, "resistivity_times_mean_free_path_along_best_axis_1e-16_ohm_m2": 16.2, "resistivity_times_mean_free_path_along_worst_axis_1e-16_ohm_m2": 19.3}, "ground_state": {"method": "r²SCAN", "program": "dft", "energy_above_hull_meV_per_atom": 19, "magnetic_order": "none"}, "notes_on_the_results": {"notes": ["The plasma frequency is 3.61 eV in the ab plane and 3.23 along c, with a root mean square of 3.49. On their own k-mesh, these sums have 0.58 states per eV and atom at the Fermi level.", "The resistivity times λ is 16.2 × 10⁻¹⁶ Ω m² in the ab plane and 19.3 along c, with a harmonic mean of 17.2."]}, "run_times": {"this_property": ["r²SCAN single point with band energies, 2 runs (8 atoms, 320 k-points): 13 s (bands at 58 k-points) and 19 s (bands at 144 k-points) on 4 vCPUs (AMD EPYC).", "r²SCAN single point with band energies (8 atoms, 320 k-points, bands at 320 k-points): 14 s on 16 vCPUs (AMD EPYC).", "BoltzTraP2, band interpolation and Boltzmann transport, 2 runs (8 atoms, 5 bands): 4 s (144 irreducible k-points) and 5 s (58 irreducible k-points) on 4 vCPUs (AMD EPYC).", "Together these used 6.5 vCPU-minutes."]}}